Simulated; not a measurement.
{"step": "Rh(EtCp)(chd)* → Rh(cyclo[CH2CHCHCHCHCH])(EtCp)* + H*", "abbreviations": {"EtCp": "ethylcyclopentadienyl, C7H9", "chd": "1,3-cyclohexadiene, C6H8"}, "face": "Rh(111)", "about": "Part of a network of reactions for the thermal atomic layer deposition of Rh on itself. The slab was cut from the crystal at rev-vdW-DF2's lattice (a = 3.811 Å), and is 6.6 Å thick, with its lowest 50% of atoms held. In rev-vdW-DF2's tests of this slab with Cl, CO and an adatom, a finer k-mesh than the energies' moved an energy of adsorption by up to 0.01 eV (0.6%), a wider cell (where the site was the same) by 0.04 eV (2.1%), and more held layers by 0.06 eV (3.0%), where the percentages are of those energies' mean size. The clean slab has no moment in rev-vdW-DF2, but r²SCAN+rVV10 has a magnetic state that is 3 meV an atom lower, which isn't used.", "method": "Plane-wave PAW DFT in our DFT code. rev-vdW-DF2 made the structures and vibrations, from starts that learned potentials proposed, and r²SCAN+rVV10, optB88-vdW and RPBE are single points on those structures. optB88-vdW is close kin to rev-vdW-DF2, so their agreement shows little, and RPBE has no dispersion, so it binds large fragments too weakly. A star marks what is adsorbed. Each fragment is alone in its cell on a clean face, where a film that grows is crowded and rough. Energies are electronic, with no zero-point energy unless they say so. The slab is Rh100, with its lowest 50 atoms held, in a cell of 1.57 nm² by 27.5 Å, with a dipole correction. Its k-mesh is 2×2 shifted for structures and 3×3 for energies, which are extrapolated from a Gaussian smearing of 0.2 eV. Each energy had a search for lower electronic states. rev-vdW-DF2's also tested for a magnet, and the other methods have spin only where it found one. Wavenumbers are with the slab held still, so by the reduced mass the stretch of a bond to one of its atoms is too low, by up to about half where that atom is much the lighter. Reactants and products are each at their lowest found, and apart, from runs that aren't among those timed here. For a metal complex that any cycle doses, a whole silane, H2, O2, O3 and N2O, that is only among the forms in which it lands from the gas. Free molecules and solids were relaxed in rev-vdW-DF2 too, in cells and meshes of their own, and each method has one cutoff for them and the slab. Atoms count as bonded within 1.22 times the sum of their covalent radii plus 0.1 Å, and hollows of different stacking aren't told apart.", "search": "The learned potential PET-MAD began 18 scans and 40 guesses with the bonds half made, and refined the lowest, which it also tried at 24 other places. Another learned potential climbed from 32 copies of the lowest tops. DFT tried 4 of the lowest paths, and a lower one may exist. Moves between sites and conformers are taken to be faster than the step. One calculator jumped between all these structures, which is the likely cause of any warning on its trajectory's energy.", "known_errors": ["Against 15 barriers of small molecules on Ru, Rh, Ir and NiAl, derived from measurements (three are those of functionals that match molecular beams, one of them RPBE), the mean absolute error was 0.41 eV (46% of the mean size) in rev-vdW-DF2, 0.50 (55%) in r²SCAN+rVV10, 0.35 (39%) in optB88-vdW and 0.16 (18%) in RPBE. On average rev-vdW-DF2 put the 7 from the gas 0.56 eV (77%) too low, the 5 splittings on the surface 0.29 eV (31%) too low and the 3 recombinations 0.28 eV (22%) too high. In rev-vdW-DF2, 29 differences between them of over 0.2 eV (0.87 on average) were 58% off, and 86% had the right sign. So rev-vdW-DF2 missed our pass mark (0.2 eV and 25%, with differences under 50% off and 85% right in sign). RPBE met it. Trends between faces are barely tested. No measured case had a halogen, a precursor or a large ligand, or was on Mo or a silicide.", "In all 26 whole reactions that were checked against tabulated enthalpies (of metal halides, carbonyls and RuO₄), all four methods put the way from the gaseous precursor to the film too far uphill, by a mean 1.6 to 1.9 eV a molecule (47% to 57% of the mean size). Their spread doesn't show this error, and how it's shared among the steps is unknown.", "A random 162 steps were searched again on PET-MAD alone, about three times as hard and from another seed. In rev-vdW-DF2 its top was over 0.1 eV lower (about 14% of a typical barrier) in 24, and that much higher in 11. Only 10 of the lower ones were converged saddles that lead to the products, and those were at most 0.5 eV lower.", "As a test of the program alone, VASP made r²SCAN+rVV10 single points on the same structures for 1099 steps of smaller fragments without spin. Its barriers differed from our DFT code's by a mean 0.004 eV (0.6% of their mean size), and by at most 0.03."], "outcome": "The top is a saddle that was converged on DFT's forces, with a negative curvature along its mode. DFT relaxations from its two sides gave the structures before and after it. Those could stop at 0.05 eV/Å, so either may be a shelf and no true minimum.", "top_above_the_reactants_eV": {"rev-vdW-DF2": 0.77, "r²SCAN+rVV10": 0.81, "optB88-vdW": 0.76, "RPBE": 0.61, "range": "0.20 eV, 27% of their mean size (0.05 eV without RPBE)"}, "top_above_the_free_molecule_eV": {"rev-vdW-DF2": -0.73, "r²SCAN+rVV10": -1.1, "optB88-vdW": -0.75, "RPBE": 1.16, "range": "2.26 eV, 242% of their mean size (0.37 eV without RPBE)", "signs": "differ, but only by RPBE's"}, "reaction_energy_eV": {"rev-vdW-DF2": -2.26, "r²SCAN+rVV10": -2.59, "optB88-vdW": -2.11, "RPBE": -0.92, "range": "1.67 eV, 85% of their mean size (0.48 eV without RPBE)", "signs": "agree"}, "rates": {"about": "By transition-state theory, at kT/h over the highest in free energy of the top and the two sides, with no tunnelling, diffusion or count of equivalent paths. Where two fragments meet, a constant is per site, and is to be multiplied by both coverages. The adsorbate's atoms vibrate harmonically on a rigid slab, with imaginary modes and those under 50 cm⁻¹ raised to that, which understates the entropy of what is loosely bound.", "°C": [200, 300, 400], "forward": {"rev-vdW-DF2_zero_point_change_to_the_top_eV": -0.13, "rev-vdW-DF2_prefactor_over_the_top_at_300_°C_per_s": "8.1e+12", "log10_rate_constant_per_s": {"rev-vdW-DF2": [6.1, 7.3, 8.2], "r²SCAN+rVV10": [5.6, 6.9, 7.8], "optB88-vdW": [6.1, 7.3, 8.2], "RPBE": [7.7, 8.6, 9.3], "range": [2.1, 1.7, 1.5], "range_without_RPBE": [0.5, 0.4, 0.4]}}, "backward": {"rev-vdW-DF2_zero_point_change_to_the_top_eV": 0.09, "rev-vdW-DF2_prefactor_over_the_top_at_300_°C_per_s": "2.6e+14", "log10_rate_constant_per_s": {"rev-vdW-DF2": [-18.8, -13.0, -8.9], "r²SCAN+rVV10": [-22.9, -16.3, -11.7], "optB88-vdW": [-17.2, -11.7, -7.7], "RPBE": [-2.9, 0.2, 2.3], "range": [20.0, 16.5, 14.0], "range_without_RPBE": [5.7, 4.6, 4.0]}}, "from_the_gas": {"about": "Of an ideal gas that is trapped at every collision, and then either leaves or takes this step, on 15 sites a nm².", "collisions_per_site_and_s_at_10_Pa": [4900.0, 4400.0, 4100.0], "log10_chance_per_collision": {"rev-vdW-DF2": [0.0, 0.0, 0.0], "r²SCAN+rVV10": [0.0, 0.0, 0.0], "optB88-vdW": [0.0, 0.0, 0.0], "RPBE": [-15.8, -13.8, -12.4], "range": [15.8, 13.8, 12.4], "range_without_RPBE": [0.0, 0.0, 0.0]}}}, "in_rev-vdW-DF2": {"apart": {"Rh(EtCp)(chd)*": "C to 1 Rh (×4)", "Rh(cyclo[CH2CHCHCHCHCH])(EtCp)*": "Rh to 3 Rh; C to 1 Rh (×7); C to 2 Rh", "H*": "H to 3 Rh"}, "along_the_path": {"before": {"eV_against_the_top_on_the_structures_mesh": -0.44, "parting_C24–H26_Å": 1.13, "bonded": "C to 1 Rh"}, "top": {"eV_against_the_top_on_the_structures_mesh": 0.0, "parting_C24–H26_Å": 1.48, "bonded": "C to 1 Rh (×2); H to 1 Rh"}, "after": {"eV_against_the_top_on_the_structures_mesh": -0.63, "parting_C24–H26_Å": 2.51, "bonded": "C to 1 Rh (×3); H to 3 Rh"}}, "at_the_top": {"bonds_to_the_slab_Å": {"C20–Rh(s)": [2.29], "C24–Rh(s)": [2.38], "H26–Rh(s)": [1.68]}, "own_bonds_Å": {"C2–C6": 1.53, "Rh1–C9": 2.27, "C6–C9": 1.5, "Rh1–C10": 2.26, "C9–C10": 1.43, "Rh1–C12": 2.2, "C10–C12": 1.43, "Rh1–C14": 2.2, "C12–C14": 1.44, "Rh1–C16": 2.2, "C9–C16": 1.44, "C14–C16": 1.43, "Rh1–C18": 2.13, "Rh1–C20": 2.13, "C18–C20": 1.45, "Rh1–C22": 2.19, "C20–C22": 1.46, "C22–C24": 1.48, "C24–C27": 1.53, "Rh1–C30": 2.19, "C18–C30": 1.43, "C27–C30": 1.51}, "bader_charge_e": 0.16, "bader_charges_e": {"Rh1": 0.48, "C2": 0.03, "C6": 0.07, "C9": -0.06, "C10": -0.09, "C12": -0.09, "C14": -0.1, "C16": -0.1, "C18": -0.1, "C20": -0.19, "C22": -0.09, "C24": -0.07, "C27": 0.06, "C30": -0.08}, "work_function_eV": {"clean": 5.42, "with_it": 4.14}, "d_band_centre_of_the_bonded_atoms_when_clean_eV": -1.77, "largest_move_of_a_slab_atom_Å": 0.12, "wavenumbers_cm-1": "828i 9 24 34 45 66 73 78 95 122 161 165 219 227 258 302 323 329 357 374 390 420 450 502 514 562 566 578 591 621 758 764 777 788 803 814 832 850 860 871 873 882 889 935 955 962 966 1007 1024 1030 1037 1041 1054 1076 1109 1124 1168 1193 1212 1245 1249 1270 1294 1308 1337 1351 1358 1359 1364 1381 1389 1417 1421 1431 1446 1458 1668 2697 2768 2906 2921 2948 2954 2956 2983 2987 3010 3047 3070 3130 3138 3143 3159", "structure_Å": "Rh1 0.00 0.00 4.42; C2 2.29 -3.05 3.75; H3 1.71 -3.86 4.21; H4 1.67 -2.62 2.94; H5 3.17 -3.49 3.27; C6 2.70 -1.99 4.77; H7 3.34 -1.23 4.28; H8 3.33 -2.46 5.54; C9 1.56 -1.29 5.45; C10 1.59 0.01 6.03; H11 2.45 0.68 6.02; C12 0.30 0.30 6.58; H13 0.02 1.22 7.09; C14 -0.54 -0.84 6.38; H15 -1.57 -0.96 6.73; C16 0.23 -1.81 5.65; H17 -0.13 -2.78 5.32; C18 0.17 1.49 2.91; H19 1.04 2.15 2.92; C20 0.25 0.17 2.32; H21 1.25 -0.27 2.08; C22 -0.93 -0.65 2.55; H23 -0.83 -1.74 2.40; C24 -2.28 -0.07 2.49; H25 -3.01 -0.78 2.91; H26 -3.24 0.02 1.36; C27 -2.38 1.32 3.11; H28 -3.11 1.32 3.93; H29 -2.76 2.07 2.37; C30 -1.03 1.76 3.63; H31 -1.03 2.67 4.24; Rh(s) 0.61 0.00 0.06; Rh(s) -2.12 -0.02 0.12"}}, "notes": ["Rh(EtCp)(chd)* is taken as it lands from the gas, with no full bond from its Rh to the slab. A form with one may be much lower, and may be the one in which it lands on another face.", "Whatever has over nine atoms other than H is in a wider cell than the rest. Each energy is taken against its own cell's clean slab.", "In RPBE the reactant lies above the free molecule at this structure, so that method's rates here mean little."], "doubts": ["Some of these results are doubtful; see the notes after them."], "notes_on_the_results": {"doubts": ["Rh(cyclo[CH2CHCHCHCHCH])(EtCp)* has a ring that lies on the slab, and holds its Rh by only one carbon, so it's well on the way to splitting."]}, "run_times": ["a search for a fragment's poses with the learned potential PET-MAD (131 atoms): 1,600 s on 16 vCPUs (AMD EPYC).", "a search for a step's saddles with the learned potential PET-MAD (131 atoms): 2,739 s on 16 vCPUs (AMD EPYC).", "rev-vdW-DF2 search for a saddle and its ends in our DFT code, with the learned potential PET-MAD choosing the steps, 2 runs (131 atoms): 1,510 to 2,769 s each on 16 vCPUs (AMD EPYC).", "rev-vdW-DF2 relaxation of a slab in our DFT code (100 atoms): 59 s on 16 vCPUs (AMD EPYC).", "rev-vdW-DF2 single point on a slab in our DFT code, with a search for lower electronic states, 3 runs (100 to 131 atoms): 39 to 1,349 s each on 16 vCPUs (AMD EPYC).", "r²SCAN+rVV10 single point on a slab in our DFT code, with a search for lower electronic states, 2 runs (100 to 131 atoms): 298 to 735 s each on 16 vCPUs (AMD EPYC, Intel Xeon).", "optB88-vdW single point on a slab in our DFT code, with a search for lower electronic states, 2 runs (100 to 131 atoms): 86 to 183 s each on 16 vCPUs (AMD EPYC).", "RPBE single point on a slab in our DFT code, with a search for lower electronic states, 2 runs (100 to 131 atoms): 68 to 150 s each on 16 vCPUs (AMD EPYC, Intel Xeon).", "searches for saddles and their ends with a learned potential, and not DFT (131 atoms): 26 s on one shared H100.", "rev-vdW-DF2 force constants of an adsorbate by finite differences in our DFT code, 6 runs (131 atoms): 1,085 to 1,772 s each on 16 vCPUs (AMD EPYC, Intel Xeon)."]}